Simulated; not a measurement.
{"formula": "K2LiSnCl5", "space_group": "Cmc2_1", "property": "relaxed structure and formation energy", "method": {"name": "r²SCAN+rVV10", "program": "dft"}, "notes": ["A learned potential took the relaxation's first steps, and DFT finished it. No distortion of lower symmetry was looked for, except any that an order of spins or orbitals brings, so the crystal may be unstable against one.", "The values with spin–orbit coupling rest on a further run, with no atom moved. All the others leave it out.", "The hull is built from a list of measured and predicted phases of these elements, in the same method. Most of those were relaxed by a learned potential and then loosely by DFT, which in a few left the potential's cell as it was.", "A label such as K1 counts that element's sites, in the structure's order.", "The formation energy is relative to bcc K, bcc Li, grey Sn and Cl₂ molecules.", "Our list of phases has no other structure of this formula, so none was compared.", "The gap of a halide in r²SCAN+rVV10 is typically 25 to 35% too narrow, by our tests."], "values": {"formation_energy_eV_per_atom": -1.833, "energy_above_hull_meV_per_atom": 77, "cohesive_energy_eV_per_atom": 3.33, "band_gap_eV": 2.91, "gap_is_direct": false, "least_direct_gap_eV": 2.95, "density_g_per_cm3": 2.58, "volume_Å3_per_atom": 27.3, "magnetic_order": "none", "formation_energy_with_spin_orbit_eV_per_atom": -1.83, "band_gap_with_spin_orbit_eV": 2.89, "least_direct_gap_with_spin_orbit_eV": 2.93, "dimensions_of_bonding": 3, "is_polar": true, "nearest_neighbours_Å": {"Li–Cl": 2.34, "Sn–Cl": 2.51, "K–Cl": 3.03}, "neighbours": {"K1": "7 Cl (1 at 3.03, 4 at 3.20 and 2 at 3.31 Å) [1 more Cl at 3.96 Å]", "K2": "8 Cl at 3.17 to 3.43 Å", "Li": "4 Cl (1 at 2.34, 2 at 2.44 and 1 at 2.50 Å) [LiCl₄, with angles of 89, 104, 120 and 154°]", "Sn": "4 Cl (1 at 2.51, 2 at 2.72 and 1 at 2.74 Å) [SnCl₄, all to one side, with angles of 83, 86, 102 and 128°]", "Cl1": "1 Li at 2.50 Å, 2 Sn at 2.72 Å and 1 K at 3.35 Å", "Cl2": "2 Li at 2.44 Å (120° apart) and 3 K (1 at 3.03 and 2 at 3.18 Å)", "Cl3": "1 Sn at 2.51 Å and 3 K (2 at 3.31 and 1 at 3.43 Å)", "Cl4": "1 Li at 2.34 Å and 4 K (2 at 3.17 and 2 at 3.20 Å)", "Cl5": "1 Sn at 2.74 Å and 4 K (2 at 3.20 and 2 at 3.32 Å)"}, "shortest_distances_of_other_pairs_Å": {"K–Li": 3.47}, "lowest_mixture_of_other_formulas": [{"formula": "K2SnCl4", "space_group": "Cc", "share_of_atoms": 0.778, "formation_energy_eV_per_atom": -1.847, "structure_is_by_analogy": true}, {"formula": "LiCl", "space_group": "Fm-3m", "share_of_atoms": 0.222, "formation_energy_eV_per_atom": -2.126, "structure_is_from": "the Materials Project"}], "energy_above_that_mixture_meV_per_atom": 77}, "structure": {"cell": {"a": 4.227, "b": 18.195, "c": 12.779}, "sites": [["K", "4a", 0, 0.1021, 0], ["K", "4a", 0, 0.1519, 0.3627], ["Li", "4a", 0, 0.2376, 0.6053], ["Sn", "4a", 0, 0.4567, 0.2204], ["Cl", "4a", 0, 0.1005, 0.6141], ["Cl", "4a", 0, 0.2685, 0.01], ["Cl", "4a", 0, 0.3379, 0.3196], ["Cl", "4a", 0, 0.3557, 0.6779], ["Cl", "4a", 0, 0.4837, 0.9176]], "relaxed_in": "r²SCAN+rVV10", "before_relaxation": {"source": "a calculated one from the Alexandria database", "space_group": "Cmc2_1", "cell": {"a": 4.356, "b": 18.221, "c": 13.517}, "sites": [["K", "4a", 0, 0.101, 0], ["K", "4a", 0, 0.1554, 0.3568], ["Li", "4a", 0, 0.2374, 0.5986], ["Sn", "4a", 0, 0.4551, 0.2263], ["Cl", "4a", 0, 0.0986, 0.6226], ["Cl", "4a", 0, 0.2699, 0.0112], ["Cl", "4a", 0, 0.337, 0.3249], ["Cl", "4a", 0, 0.3568, 0.6726], ["Cl", "4a", 0, 0.4813, 0.9098]]}}, "notes_on_the_results": {"notes": ["Through its 4 Cl, Li shares corners with 2 Li (Li–Cl–Li 120°) and 2 Sn. Through its 4 Cl, Sn shares corners with 2 Li and 2 Sn (Sn–Cl–Sn 102°). That count leaves out K.", "No moments survive from a start with parallel spins.", "The band gap is indirect, from Γ to the zone-boundary point k = (0.5, 0.5, 0). The least direct gap lies at the zone-boundary point k = (0.5, 0.5, 0). Here k is in the reciprocal axes of the conventional cell."], "on_the_method": {"known_error": "On compounds with a large volume per atom in our tests, it missed measured formation enthalpies by 0.06 eV per atom and volumes by 1.7% on average. Its competing phases and elements may have used any of our builds. Put on one zero, their energies agreed within 0.13 meV per atom in nine of ten, but about one magnetic run in fifty ended in another state."}}, "run_times": {"relaxation_and_ground_state": ["The learned potential PET-MAD, first guess at the structure, which DFT may not use (18 atoms): 21 s on 4 vCPUs (AMD EPYC).", "r²SCAN+rVV10 single point, 2 runs (18 atoms, 20 k-points): 20 s and 53 s (spin-polarised) on 4 vCPUs (Intel Xeon).", "r²SCAN+rVV10 single point (18 atoms, 80 k-points): 13 s on 16 vCPUs (Intel Xeon).", "r²SCAN+rVV10 relaxation (18 atoms, 20 k-points, 7 steps): 16 s on 16 vCPUs (Intel Xeon).", "r²SCAN+rVV10 single point with band energies, 3 runs (18 atoms, 20 k-points): from 12 s (bands at 27 k-points) to 25 s (bands at 48 k-points) on 16 vCPUs (Intel Xeon), summing to 60 s.", "r²SCAN+rVV10+SOC single point with band energies (18 atoms, 20 k-points, bands at 12 k-points): 24 s on 16 vCPUs (Intel Xeon).", "Together these used 36 vCPU-minutes."]}}